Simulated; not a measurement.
{"step": "CH2C(CH2)NCHC* → CH2C(CH2)N* + CHC*", "face": "NiSi₂(111)", "about": "Part of a network of reactions for the thermal atomic layer deposition of NiSi2 on itself. The slab was cut from the crystal at rev-vdW-DF2's lattice (a = 5.437 Å), and is 10.9 Å thick, with its lowest 50% of atoms held and Si outermost. In rev-vdW-DF2 it had the lowest surface energy of 18 endings of 9 low-index faces that aren't polar, each in its smallest cell, at chemical potentials midway between those of the film's equilibria with its two neighbouring solids. In rev-vdW-DF2's tests of this slab with Cl, CO and an adatom, a finer k-mesh than the energies' moved an energy of adsorption by up to 0.02 eV (2.5%), a wider cell (where the site was the same) by 0.009 eV (1.1%), and more held layers by 0.01 eV (1.2%), where the percentages are of those energies' mean size.", "method": "Plane-wave PAW DFT in our DFT code. rev-vdW-DF2 made the structures and vibrations, from starts that learned potentials proposed, and r²SCAN+rVV10, optB88-vdW and RPBE are single points on those structures. optB88-vdW is close kin to rev-vdW-DF2, so their agreement shows little, and RPBE has no dispersion, so it binds large fragments too weakly. A star marks what is adsorbed. Each fragment is alone in its cell on a clean face, where a film that grows is crowded and rough. Energies are electronic, with no zero-point energy unless they say so. The slab is Ni36Si72, with its lowest 54 atoms held, in a cell of 1.15 nm² by 27.5 Å, with a dipole correction. Its k-mesh is 2×2 shifted for structures and 3×3 shifted for energies, which are extrapolated from a Gaussian smearing of 0.2 eV. Each energy had a search for lower electronic states. rev-vdW-DF2's also tested for a magnet, and the other methods have spin only where it found one. Wavenumbers are with the slab held still, so by the reduced mass the stretch of a bond to one of its atoms is too low, by up to about half where that atom is much the lighter. Reactants and products are each at their lowest found, and apart, from runs that aren't among those timed here. Atoms count as bonded within 1.22 times the sum of their covalent radii plus 0.1 Å, and hollows of different stacking aren't told apart.", "search": "The learned potential PET-MAD began 18 scans and 40 guesses with the bonds half made, and refined the lowest, which it also tried at 24 other places. Another learned potential climbed from 32 copies of the lowest tops. DFT tried 1 of the lowest paths, and a lower one may exist. Moves between sites and conformers are taken to be faster than the step. One calculator jumped between all these structures, which is the likely cause of any warning on its trajectory's energy.", "known_errors": ["Against 15 barriers of small molecules on Ru, Rh, Ir and NiAl, derived from measurements (three are those of functionals that match molecular beams, one of them RPBE), the mean absolute error was 0.41 eV (46% of the mean size) in rev-vdW-DF2, 0.50 (55%) in r²SCAN+rVV10, 0.35 (39%) in optB88-vdW and 0.16 (18%) in RPBE. On average rev-vdW-DF2 put the 7 from the gas 0.56 eV (77%) too low, the 5 splittings on the surface 0.29 eV (31%) too low and the 3 recombinations 0.28 eV (22%) too high. In rev-vdW-DF2, 29 differences between them of over 0.2 eV (0.87 on average) were 58% off, and 86% had the right sign. So rev-vdW-DF2 missed our pass mark (0.2 eV and 25%, with differences under 50% off and 85% right in sign). RPBE met it. Trends between faces are barely tested. No measured case had a halogen, a precursor or a large ligand, or was on Mo or a silicide.", "A random 162 steps were searched again on PET-MAD alone, about three times as hard and from another seed. In rev-vdW-DF2 its top was over 0.1 eV lower (about 14% of a typical barrier) in 24, and that much higher in 11. Only 10 of the lower ones were converged saddles that lead to the products, and those were at most 0.5 eV lower.", "As a test of the program alone, VASP made r²SCAN+rVV10 single points on the same structures for 1099 steps of smaller fragments without spin. Its barriers differed from our DFT code's by a mean 0.004 eV (0.6% of their mean size), and by at most 0.03."], "outcome": "The top is a saddle that was converged on DFT's forces, with a negative curvature along its mode. DFT relaxations from its two sides gave the structures before and after it. Those could stop at 0.05 eV/Å, so either may be a shelf and no true minimum.", "top_above_the_reactants_eV": {"rev-vdW-DF2": 1.46, "r²SCAN+rVV10": 1.45, "optB88-vdW": 1.36, "RPBE": 1.43, "range": "0.10 eV, 7% of their mean size (0.10 eV without RPBE)"}, "reaction_energy_eV": {"rev-vdW-DF2": 0.5, "r²SCAN+rVV10": 0.45, "optB88-vdW": 0.41, "RPBE": 0.34, "range": "0.16 eV, 38% of their mean size (0.09 eV without RPBE)", "signs": "agree"}, "rates": {"about": "By transition-state theory, at kT/h over the highest in free energy of the top and the two sides, with no tunnelling, diffusion or count of equivalent paths. Where two fragments meet, a constant is per site, and is to be multiplied by both coverages. The adsorbate's atoms vibrate harmonically on a rigid slab, with imaginary modes and those under 50 cm⁻¹ raised to that, which understates the entropy of what is loosely bound.", "°C": [200, 300, 400], "forward": {"rev-vdW-DF2_zero_point_change_to_the_top_eV": -0.11, "rev-vdW-DF2_prefactor_over_the_top_at_300_°C_per_s": "5.2e+13", "log10_rate_constant_per_s": {"rev-vdW-DF2": [-0.8, 1.8, 3.7], "r²SCAN+rVV10": [-0.7, 1.9, 3.8], "optB88-vdW": [0.3, 2.7, 4.5], "RPBE": [-0.5, 2.1, 3.9], "range": [1.1, 0.9, 0.8], "range_without_RPBE": [1.1, 0.9, 0.8]}}, "backward": {"rev-vdW-DF2_zero_point_change_to_the_top_eV": -0.03, "rev-vdW-DF2_prefactor_over_the_top_at_300_°C_per_s": "1.4e+13", "log10_rate_constant_per_s": {"rev-vdW-DF2": [3.1, 4.9, 6.2], "r²SCAN+rVV10": [2.8, 4.6, 5.9], "optB88-vdW": [3.3, 5.1, 6.3], "RPBE": [1.7, 3.8, 5.2], "range": [1.6, 1.3, 1.1], "range_without_RPBE": [0.5, 0.5, 0.4]}}}, "in_rev-vdW-DF2": {"apart": {"CH2C(CH2)NCHC*": "C to 1 Ni and 1 Si; N to 1 Si; C to 1 Si (×2)", "CH2C(CH2)N*": "C to 1 Si (×2); N to 1 Si", "CHC*": "C to 1 Ni and 1 Si; C to 1 Si"}, "along_the_path": {"before": {"eV_against_the_top_on_the_structures_mesh": -1.47, "parting_C2–N4_Å": 1.45, "bonded": "C to 1 Ni and 1 Si; N to 1 Si; C to 1 Si (×2)"}, "top": {"eV_against_the_top_on_the_structures_mesh": 0.0, "parting_C2–N4_Å": 2.22, "bonded": "C to 1 Si (×3); N to 1 Si"}, "after": {"eV_against_the_top_on_the_structures_mesh": -0.77, "parting_C2–N4_Å": 4.04, "bonded": "C to 1 Si (×3); N to 1 Si"}}, "at_the_top": {"bonds_to_the_slab_Å": {"C1–Si(s)": [1.79], "N4–Si(s)": [1.75], "C6–Si(s)": [1.99], "C9–Si(s)": [1.97]}, "own_bonds_Å": {"C1–C2": 1.25, "N4–C5": 1.32, "C5–C6": 1.5, "C5–C9": 1.49}, "bader_charge_e": -2.63, "bader_charges_e": {"C1": -0.78, "C2": -0.18, "N4": -1.47, "C5": 0.58, "C6": -0.55, "C9": -0.56}, "work_function_eV": {"clean": 4.74, "with_it": 4.22}, "largest_move_of_a_slab_atom_Å": 0.21, "wavenumbers_cm-1": "360i 99 123 166 222 279 321 376 390 414 482 499 516 634 685 734 743 767 853 951 1018 1034 1093 1168 1373 1381 1399 1836 2962 2975 3035 3048 3284", "structure_Å": "C1 0.00 0.00 1.32; C2 -0.45 -0.66 2.28; H3 -0.80 -0.88 3.27; N4 -0.86 -2.77 1.69; C5 0.23 -3.49 1.89; C6 1.58 -2.86 1.96; H7 2.35 -3.53 2.36; H8 1.58 -1.90 2.49; C9 0.17 -4.98 1.88; H10 1.02 -5.45 2.41; H11 -0.79 -5.35 2.28; Si(s) 0.24 1.11 -0.06; Si(s) -1.64 -2.46 0.16; Si(s) 2.11 -2.43 0.09; Si(s) 0.24 -5.59 0.01"}}, "run_times": ["a search for a fragment's poses with the learned potential PET-MAD (119 atoms): 853 s on 16 vCPUs (AMD EPYC).", "a search for a step's saddles with the learned potential PET-MAD (119 atoms): 2,183 s on 16 vCPUs (Intel Xeon).", "rev-vdW-DF2 search for a saddle and its ends in our DFT code, with the learned potential PET-MAD choosing the steps (119 atoms): 1,058 s on 16 vCPUs (Intel Xeon).", "rev-vdW-DF2 relaxation of a slab in our DFT code (108 atoms): 33 s on 16 vCPUs (AMD EPYC).", "rev-vdW-DF2 single point on a slab in our DFT code, with a search for lower electronic states, 3 runs (108 to 119 atoms): 26 to 533 s each on 16 vCPUs (AMD EPYC, Intel Xeon).", "r²SCAN+rVV10 single point on a slab in our DFT code, with a search for lower electronic states, 2 runs (108 to 119 atoms): 128 to 341 s each on 16 vCPUs (AMD EPYC).", "optB88-vdW single point on a slab in our DFT code, with a search for lower electronic states, 2 runs (108 to 119 atoms): 47 to 181 s each on 16 vCPUs (AMD EPYC, Intel Xeon).", "RPBE single point on a slab in our DFT code, with a search for lower electronic states, 2 runs (108 to 119 atoms): 43 to 45 s each on 16 vCPUs (AMD EPYC).", "searches for saddles and their ends with a learned potential, and not DFT (119 atoms): 8 s on one shared H100.", "rev-vdW-DF2 force constants of an adsorbate by finite differences in our DFT code, 2 runs (119 atoms): 1,628 to 1,929 s each on 16 vCPUs (Intel Xeon)."]}